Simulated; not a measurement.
{"formula": "Ti3Pd4Cu2", "space_group": "C2/c", "property": "Bader charges", "method": {"name": "r²SCAN, with Bader's analysis of the density", "program": "our DFT code", "known_error": "In our tests on over 100 crystals, our DFT code's and VASP's mean charges of an element differed by 0.01 e in the median, and by about 0.3 e at most, in perchlorates, where our DFT code's match a calculation with all the electrons."}, "notes": ["Sites are numbered by element in the order of the structure's list, and are given only where an element's atoms differ by 0.05 e or more.", "A Bader charge is not an oxidation state: in a salt it's usually smaller, and in an alloy it also counts how the atoms share the space.", "Our own script averages the atoms' charges, and gives any maximum of the density on a bond between two like atoms of a non-metal or metalloid to those atoms.", "Electrons between the atoms, as in an electride, count as an atom's unless the density has a maximum there."], "values": {"mean_charges_e": {"Ti": 1.48, "Pd": -0.88, "Cu": -0.46}, "charges_of_unlike_sites_e": {"Ti1": 1.43, "Ti2": 1.51, "Pd1": -0.84, "Pd2": -0.92}, "mean_basin_volumes_Å3": {"Ti": 9.9, "Pd": 18.2, "Cu": 14.0}}, "structure": {"cell": {"a": 12.508, "b": 9.121, "c": 4.642, "beta": 99.62}, "sites": [["Ti", "4e", 0, 0.1267, 0.25], ["Ti", "8f", 0.1705, 0.376, 0.0792], ["Pd", "8f", 0.0603, 0.373, 0.5313], ["Pd", "8f", 0.2113, 0.1209, 0.3636], ["Cu", "8f", 0.1031, 0.1265, 0.8087]], "relaxed_in": "r²SCAN", "starting_structure": "a calculated one from the Alexandria database"}, "ground_state": {"method": "r²SCAN", "program": "our DFT code", "energy_above_hull_meV_per_atom": 54, "magnetic_order": "none"}, "run_times": {"this_property": ["Our DFT code, r²SCAN single point with Bader charges (18 atoms, 384 k-points): 20 s on 16 vCPUs (AMD EPYC)."]}}